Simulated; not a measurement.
{"material": "amorphous Sc₀.₉Si₀.₁O₁.₅₅ on GaN", "family": "amorphous insulators on GaN and silicon carbide", "design": {"channel": "GaN", "host": "Sc", "guest": "Si", "share": 0.1, "nitrogen": 0}, "what": "one cell of amorphous Sc₀.₉Si₀.₁O₁.₅₅", "formula": "Sc38O65Si4", "method": "Quenched from the melt with the learned potential PET-MAD, which also gave the vibrations, and relaxed with its cell in r²SCAN (our DFT code). The gap with vibrations is from one snapshot, so its difference from the gap at rest is noisy. A gap is at Γ. It passes over one filled level for every 20 anions, and up to as many empty ones that are spread over fewer than ten atoms. Our DFT code is version 0.2.0, and VASP is version 6.6.1, in our patched build r10. PET-MAD gives forces in two ways, as the gradient of its energy and by a quicker direct prediction, which needn't agree with it. This cell was quenched with the gradient, and the glasses in the method's own check against measurements with the direct forces. The optical permittivity is from r²SCAN in VASP.", "check_against_measurements": {"summary": "Barriers for holes were compared with 18 photoemission values from three groups, mostly of simple oxides on GaN. A change of insulator within one group's values was 0.63 eV off, against 1.03 eV for predicting no change, but among the metal oxides alone it was hardly better than predicting no change. Barriers for electrons failed the same check (1.6 eV off, no better than no change), and oxynitrides, the interface's own dipole and the other properties are unchecked.", "properties": {"barrier for holes": {"bar": "missed, with an error in a change of 0.63 eV, where 0.5 was allowed and predicting no change gives 1.03", "least_change_taken_as_resolved": "0.65 eV"}}, "failed": {"barrier for electrons": "an error in a change of 1.63 eV, against a bar of 0.50 and 1.60 for predicting no change"}}, "known_limit": "Against 12 measured cases on GaN and SiC, ten of this method's conduction edges were within about 0.8 eV, as often high as low. MgO's was about 3 eV too low, and that of an oxide of Al and Ti 1.5 eV too high. So a change in the barrier for electrons between insulators was no better than predicting none.", "caveats": ["By our own rule, a cell is partly crystallised if its cations' strongest Bragg peak is over half a perfect crystal's. Glassy ones have 0.15 to 0.4 of it, and some lie between.", "The hybrid's gaps of these glasses can miss those of real films by about 2 eV either way. Silica's is 9.9 eV against a measured 8.9 (Afanas'ev and Stesmans, 2000), and MgO's barriers on GaN are 2.3 eV for holes and 0.1 for electrons, against a measured 1.2 and 2.8 (Supardan and colleagues, 2019)."], "quench_ps": 13.8, "partly_crystallised": false, "density_g_cm3": 3.588, "optical_permittivity_zz": 3.931, "gap_ev": {"r2scan": 4.375, "hse06": 5.611, "dielectric_dependent_pbe0": 6.422, "dielectric_dependent_pbe0_with_vibrations": 6.193}, "cations": {"Sc": {"anions_around": 5.868, "median_bond_angstrom": 2.108}, "Si": {"anions_around": 4.0, "median_bond_angstrom": 1.636}}, "largest_force_left_ev_angstrom": 0.044, "structure_from_learned_potential": {"lattice_angstrom": [[10.999, 0.0, 0.0], [0.0, 10.999, 0.0], [0.0, 0.0, 10.999]], "sites_fractional": [["Sc", 0.659, 0.4222, 0.8748], ["Sc", 0.6974, 0.945, 0.8423], ["Sc", 0.3753, 0.2811, 0.9772], ["O", 0.949, 0.2763, 0.0943], ["Sc", 0.4841, 0.7963, 0.2133], ["O", 0.153, 0.9984, 0.8641], ["Sc", 0.5861, 0.4895, 0.2292], ["Sc", 0.2766, 0.5392, 0.5631], ["O", 0.0885, 0.8861, 0.344], ["O", 0.5363, 0.0361, 0.8725], ["O", 0.0439, 0.8562, 0.6382], ["Sc", 0.3333, 0.5873, 0.1234], ["Si", 0.7771, 0.3544, 0.3706], ["O", 0.5407, 0.9281, 0.4852], ["O", 0.8486, 0.5864, 0.6564], ["O", 0.9514, 0.6772, 0.3815], ["O", 0.8513, 0.8863, 0.9371], ["O", 0.637, 0.3944, 0.4061], ["Sc", 0.2264, 0.7523, 0.352], ["Sc", 0.9399, 0.6894, 0.9813], ["Sc", 0.5611, 0.411, 0.5815], ["Sc", 0.7185, 0.9452, 0.5617], ["O", 0.9464, 0.0316, 0.1933], ["O", 0.1921, 0.5787, 0.29], ["Sc", 0.7019, 0.6804, 0.7355], ["O", 0.8147, 0.3177, 0.8922], ["O", 0.1737, 0.0337, 0.1752], ["Sc", 0.322, 0.1637, 0.5567], ["Sc", 0.1648, 0.7375, 0.7109], ["O", 0.4282, 0.144, 0.3987], ["O", 0.4513, 0.5432, 0.5143], ["Sc", 0.8293, 0.2339, 0.7141], ["O", 0.312, 0.1817, 0.8395], ["O", 0.1229, 0.3346, 0.895], ["O", 0.2281, 0.3707, 0.4965], ["O", 0.0274, 0.1424, 0.3907], ["Sc", 0.4392, 0.6866, 0.7963], ["O", 0.8853, 0.98, 0.5055], ["Sc", 0.2532, 0.4033, 0.3181], ["Sc", 0.3788, 0.8796, 0.5737], ["O", 0.78, 0.2437, 0.2688], ["O", 0.4081, 0.7748, 0.3831], ["O", 0.5982, 0.7748, 0.8642], ["O", 0.8188, 0.7225, 0.1251], ["Sc", 0.8406, 0.0756, 0.3556], ["Sc", 0.9188, 0.7332, 0.5507], ["O", 0.95, 0.1109, 0.7809], ["O", 0.0097, 0.5402, 0.8364], ["O", 0.0568, 0.3738, 0.3223], ["O", 0.6728, 0.3253, 0.7015], ["Sc", 0.1995, 0.5133, 0.8919], ["Si", 0.0646, 0.9396, 0.2083], ["O", 0.0708, 0.5897, 0.6123], ["O", 0.2477, 0.7236, 0.5382], ["O", 0.7357, 0.7469, 0.5004], ["O", 0.664, 0.414, 0.0776], ["O", 0.2865, 0.5703, 0.7406], ["O", 0.4465, 0.2848, 0.6197], ["O", 0.4127, 0.046, 0.6639], ["Si", 0.5378, 0.0425, 0.3895], ["Sc", 0.9689, 0.3948, 0.9623], ["O", 0.1372, 0.1641, 0.6108], ["O", 0.5289, 0.2994, 0.8904], ["Sc", 0.9855, 0.9303, 0.8108], ["Sc", 0.7863, 0.7284, 0.3125], ["Sc", 0.7657, 0.2554, 0.0836], ["O", 0.8525, 0.2974, 0.4855], ["O", 0.9751, 0.3681, 0.6713], ["O", 0.3077, 0.4432, 0.0139], ["O", 0.8222, 0.4794, 0.3008], ["O", 0.7883, 0.8475, 0.71], ["O", 0.0706, 0.77, 0.8723], ["Sc", 0.5399, 0.181, 0.7448], ["Sc", 0.0788, 0.0007, 0.507], ["Sc", 0.2159, 0.8331, 0.0084], ["Sc", 0.8007, 0.9258, 0.1132], ["O", 0.5082, 0.6333, 0.096], ["O", 0.5715, 0.5441, 0.7575], ["O", 0.7149, 0.0823, 0.0518], ["O", 0.67, 0.0944, 0.4252], ["O", 0.0543, 0.8309, 0.1095], ["O", 0.3679, 0.9366, 0.0113], ["O", 0.6202, 0.8614, 0.0908], ["O", 0.2835, 0.6702, 0.9561], ["O", 0.2368, 0.2543, 0.221], ["Sc", 0.5462, 0.697, 0.4722], ["Sc", 0.0605, 0.2064, 0.2174], ["Sc", 0.0447, 0.2967, 0.4981], ["Sc", 0.1259, 0.1758, 0.801], ["O", 0.4117, 0.4627, 0.2448], ["O", 0.3012, 0.7694, 0.1776], ["O", 0.499, 0.9868, 0.2542], ["O", 0.5184, 0.7533, 0.6438], ["O", 0.7753, 0.6081, 0.9018], ["O", 0.3189, 0.8303, 0.7545], ["Sc", 0.9977, 0.536, 0.2621], ["Sc", 0.5339, 0.0252, 0.0547], ["O", 0.7749, 0.9073, 0.2945], ["O", 0.2593, 0.9892, 0.4869], ["Sc", 0.6616, 0.6955, 0.0204], ["Si", 0.9726, 0.514, 0.6948], ["Sc", 0.3353, 0.1045, 0.2333], ["Sc", 0.3474, 0.0007, 0.8382], ["O", 0.4389, 0.1722, 0.1055], ["O", 0.702, 0.0785, 0.703], ["O", 0.0149, 0.5442, 0.0741], ["O", 0.612, 0.6665, 0.2978]]}, "structure_after_r2scan": {"lattice_angstrom": [[11.021, 0.096, -0.127], [0.096, 10.749, -0.396], [-0.127, -0.396, 11.193]], "sites_fractional": [["Sc", 0.661, 0.411, 0.8633], ["Sc", 0.6842, 0.918, 0.8596], ["Sc", 0.3699, 0.295, 0.9969], ["O", 0.9132, 0.3439, 0.1278], ["Sc", 0.4811, 0.802, 0.2549], ["O", 0.166, 0.9518, 0.8401], ["Sc", 0.5796, 0.5158, 0.2016], ["Sc", 0.2575, 0.5105, 0.5823], ["O", 0.0707, 0.9031, 0.3518], ["O", 0.5329, 0.032, 0.8845], ["O", 0.0309, 0.8422, 0.6282], ["Sc", 0.3189, 0.6055, 0.1272], ["Si", 0.7604, 0.41, 0.3597], ["O", 0.5614, 0.9525, 0.4711], ["O", 0.8745, 0.5596, 0.6593], ["O", 0.001, 0.6777, 0.3605], ["O", 0.858, 0.8869, 0.9469], ["O", 0.6571, 0.4676, 0.4558], ["Sc", 0.2044, 0.7593, 0.3749], ["Sc", 0.9364, 0.7075, 0.9924], ["Sc", 0.5661, 0.3953, 0.5953], ["Sc", 0.7258, 0.908, 0.5729], ["O", 0.9424, 0.0672, 0.2031], ["O", 0.1954, 0.5746, 0.2626], ["Sc", 0.7378, 0.6598, 0.7368], ["O", 0.8052, 0.3078, 0.9072], ["O", 0.1675, 0.0391, 0.1842], ["Sc", 0.3159, 0.1794, 0.5597], ["Sc", 0.186, 0.7726, 0.7152], ["O", 0.406, 0.1334, 0.3959], ["O", 0.4373, 0.5457, 0.5651], ["Sc", 0.8215, 0.1675, 0.6925], ["O", 0.3026, 0.1727, 0.8697], ["O", 0.074, 0.2383, 0.9771], ["O", 0.2435, 0.344, 0.4718], ["O", 0.0292, 0.1342, 0.4165], ["Sc", 0.4638, 0.6642, 0.7354], ["O", 0.8527, 0.0407, 0.5435], ["Sc", 0.2617, 0.4013, 0.3001], ["Sc", 0.4125, 0.8887, 0.565], ["O", 0.6781, 0.3585, 0.244], ["O", 0.4091, 0.7493, 0.4116], ["O", 0.5969, 0.7456, 0.8512], ["O", 0.8137, 0.7248, 0.1282], ["Sc", 0.837, 0.1022, 0.3761], ["Sc", 0.9753, 0.6747, 0.5349], ["O", 0.9521, 0.08, 0.783], ["O", 0.0422, 0.4465, 0.8077], ["O", 0.0738, 0.3679, 0.2982], ["O", 0.6701, 0.2882, 0.6981], ["Sc", 0.1742, 0.5664, 0.8981], ["Si", 0.0506, 0.9624, 0.2259], ["O", 0.0653, 0.4821, 0.5744], ["O", 0.1891, 0.6758, 0.5392], ["O", 0.8035, 0.7462, 0.4993], ["O", 0.6526, 0.4814, 0.0403], ["O", 0.2754, 0.5937, 0.7499], ["O", 0.4317, 0.2933, 0.6422], ["O", 0.409, 0.0529, 0.6668], ["Si", 0.5414, 0.0646, 0.3807], ["Sc", 0.9623, 0.3832, 0.9611], ["O", 0.1542, 0.1488, 0.6352], ["O", 0.5269, 0.3012, 0.8997], ["Sc", 0.9641, 0.8975, 0.8006], ["Sc", 0.8111, 0.7332, 0.3181], ["Sc", 0.7428, 0.2896, 0.0834], ["O", 0.8526, 0.3043, 0.4042], ["O", 0.9307, 0.3085, 0.6377], ["O", 0.2875, 0.4637, 0.9965], ["O", 0.8337, 0.5273, 0.3142], ["O", 0.7966, 0.8342, 0.7286], ["O", 0.0539, 0.7241, 0.8429], ["Sc", 0.5346, 0.1702, 0.7541], ["Sc", 0.0738, 0.0017, 0.5292], ["Sc", 0.2206, 0.8707, 0.0589], ["Sc", 0.8048, 0.9372, 0.1214], ["O", 0.4964, 0.6678, 0.1139], ["O", 0.6014, 0.5257, 0.7343], ["O", 0.7224, 0.1065, 0.0817], ["O", 0.6557, 0.152, 0.3921], ["O", 0.0371, 0.8514, 0.1175], ["O", 0.3606, 0.9809, 0.0397], ["O", 0.6407, 0.8769, 0.0508], ["O", 0.258, 0.7071, 0.987], ["O", 0.2465, 0.2641, 0.1703], ["Sc", 0.5531, 0.6447, 0.4684], ["Sc", 0.0623, 0.222, 0.1567], ["Sc", 0.0395, 0.3072, 0.4654], ["Sc", 0.1238, 0.1422, 0.8178], ["O", 0.414, 0.4752, 0.235], ["O", 0.296, 0.7991, 0.2131], ["O", 0.51, 0.9916, 0.2467], ["O", 0.5733, 0.7571, 0.6151], ["O", 0.7974, 0.6112, 0.8989], ["O", 0.3617, 0.8245, 0.7294], ["Sc", 0.007, 0.5261, 0.2325], ["Sc", 0.5492, 0.0431, 0.0651], ["O", 0.7906, 0.9218, 0.3032], ["O", 0.2444, 0.9238, 0.5076], ["Sc", 0.6582, 0.6862, 0.0165], ["Si", 0.972, 0.4478, 0.6791], ["Sc", 0.3424, 0.1086, 0.2061], ["Sc", 0.3558, 0.9922, 0.8458], ["O", 0.4652, 0.2017, 0.1209], ["O", 0.6832, 0.0423, 0.7168], ["O", 0.0301, 0.5527, 0.0448], ["O", 0.624, 0.6818, 0.3085]]}, "run_times": ["r²SCAN and HSE06 on the channel's crystal in our DFT code (4 atoms): 11 s on 16 vCPUs (Intel Xeon).", "melt and quench of the insulator on the channel with PET-MAD, 10 runs (289 atoms): 643 to 1,403 s each on 16 vCPUs (AMD EPYC, Intel Xeon).", "r²SCAN relaxation of the stack in our DFT code, 10 runs (379 atoms): 439 to 1,582 s each on 16 vCPUs (AMD EPYC, Intel Xeon).", "melt, quench and vibrations of the glass with PET-MAD, on its energy's gradient, 6 runs (107 atoms): 3,267 to 3,553 s each on 4 vCPUs (AMD EPYC).", "r²SCAN relaxation of the glass in our DFT code, 6 runs (107 atoms): 120 to 359 s each on 16 vCPUs (AMD EPYC, Intel Xeon).", "levels of the glass in our DFT code, once with HSE06 and twice with dielectric-dependent PBE0, 6 runs (107 atoms): 250 to 1,252 s each on 16 vCPUs (AMD EPYC, Intel Xeon)."]}